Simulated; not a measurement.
{"stack_from_the_bottom_up": "Cu(111) | W(110)", "subject": "The electrical resistance and the adhesion of a clean, sharp join of two conductors, as at the floor of a via in a chip's wiring.", "series": ["Sharp joins of Cu and W (what changes is their faces or their orientation, and with those the strains of the match)", "Sharp joins with Cu(111) (what changes is the other conductor, and with it the match of the lattices)", "Sharp joins with W(110) (what changes is the other conductor, and with it the match of the lattices)"], "method": {"structure": "Plane-wave PAW r²SCAN in our DFT code, at 0 K, with a smooth cutoff centred on 450 eV and no spin–orbit coupling. The slab has 80 atoms and 50 Å², with vacuum beyond it and a dipole correction. Its crystals share one plane lattice, at which each bulk was relaxed along the normal. Each lead's outer planes keep that bulk's spacing, and the upper ones move as one block. The rest was relaxed with 16 k-points in the plane and 0.2 eV of Gaussian smearing, without spin.", "search": "The learned potentials PET-MAD-XS and PET-MAD proposed forms, in 360 relaxations and short anneals. Those varied each crystal's translation and twin, and the number of each lead's atoms at its face (by whole formula units), which come from or go to its bulk. 2 of 2 independent searches ended within 0.01 J/m² of PET-MAD's lowest. r²SCAN relaxed 4 forms, and the lowest that kept both leads' crystals whole is given. The faces, their terminations and orientation, and the repeat were chosen, and not searched. The interfaces were kept sharp, so mixing and reaction weren't tried.", "resistance": "Landauer transmission at zero bias between two semi-infinite perfect crystals, from plane-wave PAW DFT in our DFT code, in r²SCAN, PBEsol, LAK (the meta-GGA of Lebeda, Aschebrock and Kümmel) and PBEsol+SOC (with spin–orbit coupling), all on one structure. The junction's potential comes from a slab of 160 atoms, with about 15 Å or more of each crystal, k-points that span 38 Å or more, a Gaussian smearing of 0.1 eV and no search for lower electronic states. Each crystal's potential comes from a bulk run of its own. The plane waves fade out smoothly around 450 eV in r²SCAN, 360 eV in PBEsol, 570 eV in LAK and 360 eV in PBEsol+SOC. The conductance per area, G, is averaged over the electrons' energies at 300 K, with the atoms at rest, and is summed over 112 inequivalent k-points in r²SCAN, on a fixed mesh of 22×10. With G₁ and G₂ the perfect crystals' ballistic conductances, the specific resistance is 1/G − (1/G₁ + 1/G₂)/2, a formula that takes the arriving electrons' directions to be randomised. 1 fΩ m² is 10⁻¹⁵ Ω m².", "adhesion": "The work of adhesion parts two materials. A bare lead is left with a perfect, pure face, for which any atoms come from or go to its bulk. Each half keeps the stack's plane lattice, and was shaken and relaxed by r²SCAN, with no search for reconstructions. The energies are single points with 36 k-points and 0.15 eV of smearing, extrapolated to none, each with a search for lower electronic states, which tries other magnetic orders in r²SCAN only. PBEsol and RPBE use r²SCAN's structures, scaled evenly to their own mean volume of the two leads."}, "checks_and_errors": {"resistance": "This method missed its lab check. On sharp joins of 27 pairs of elemental metals, the main method differed from the resistances measured in cold, mostly sputtered multilayers by a factor of 1.8 on average, with 16 too high, and several off by over threefold. A magnet counted by a quarter of the sum of its two spins' resistances. Without the 4 pairs that mix most in those samples the mean factor was 1.6. Where two pairs' measurements differ by over 75%, it ordered them rightly 83% of the time. Through a layer of h-BN it was many orders of magnitude under the one measurement, whose transferred sheet may not have been in clean contact. We found no usable measurement for a conducting liner, a residue or a compound's join. As a second code, SIESTA with TBtrans repeated 88 of our smaller junctions in PBEsol, on the same structures and by the same formula. Of those, 53 had a liner or residue, and 81 were drawn at random. It gave no result on 2 more. It hadn't finished 2 more. Our DFT code's whole resistance differed from SIESTA's by a median 1.9%, and by at most 17%.", "adhesion": "Works of adhesion missed our lab check, on 12 similar pairs, nearly all with Cu. Clean cells at 0 K differed from the measurements, most of which were made hot, by 99% of their size on average (10 too high).", "our_tests_of_these_stacks": "In 12 stacks, longer leads with refined k-points moved the resistance by under 4%, but by 9% through graphene. In eight, denser k-points moved the work by under 1%. Relaxing 4 Å more of each lead moved the work by up to 3%, and the resistance by up to 4% in six joins and by 5, 9 and 21% through three crystalline films. In 12 joins drawn at random, a search of twice the effort from another seed found a form over 0.01 J/m² lower once, by 0.02 J/m². Another orientation can change both values far more.", "limits": "A real join is often rough, mixed or contaminated. A small repeat has no widely spaced misfit dislocations, and fixes the crystals' orientation and strain."}, "layers_in_r²SCAN": {"lower Cu": {"crystal": "fcc", "surface_cells": 9, "principal_strains_in_the_plane_percent": [1.2, -1.3], "strain_along_the_normal_percent": 0.0}, "upper W": {"crystal": "bcc", "surface_cells": 7, "principal_strains_in_the_plane_percent": [1.3, -1.1], "strain_along_the_normal_percent": 0.0, "least_angle_between_its_closest_rows_and_those_of_the_crystal_below_deg": 7}, "atoms_added_to_the_lower_and_the_upper_lead's_perfect_face": [0, 0]}, "resistance": {"by_method": {"r²SCAN": {"specific_resistance_fOhm_m2": 3.02, "conductance_per_fOhm_m2": 0.2441, "perfect_crystal's_ballistic_conductance_per_fOhm_m2": {"lower Cu": 1.12, "upper W": 0.802}, "percent_of_channels_reflected": {"lower Cu": 78.1, "upper W": 69.6}, "percent_that_must_reflect_for_want_of_a_channel_at_the_same_wavevector_of_this_cell": {"lower Cu": 41.0, "upper W": 18.0}, "change_in_the_resistance_on_every_other_k_point_percent": 0.5}, "PBEsol": {"specific_resistance_fOhm_m2": 2.52, "conductance_per_fOhm_m2": 0.2829, "perfect_crystal's_ballistic_conductance_per_fOhm_m2": {"lower Cu": 1.11, "upper W": 0.888}, "percent_of_channels_reflected": {"lower Cu": 74.6, "upper W": 68.2}, "percent_that_must_reflect_for_want_of_a_channel_at_the_same_wavevector_of_this_cell": {"lower Cu": 34.0, "upper W": 17.0}, "change_in_the_resistance_on_every_other_k_point_percent": -5.1}, "LAK": {"specific_resistance_fOhm_m2": 4.1, "conductance_per_fOhm_m2": 0.1898, "perfect_crystal's_ballistic_conductance_per_fOhm_m2": {"lower Cu": 1.11, "upper W": 0.69}, "percent_of_channels_reflected": {"lower Cu": 83.0, "upper W": 72.5}, "percent_that_must_reflect_for_want_of_a_channel_at_the_same_wavevector_of_this_cell": {"lower Cu": 48.0, "upper W": 16.0}, "change_in_the_resistance_on_every_other_k_point_percent": -0.8}, "PBEsol+SOC": {"specific_resistance_fOhm_m2": 2.96, "conductance_per_fOhm_m2": 0.2456, "perfect_crystal's_ballistic_conductance_per_fOhm_m2": {"lower Cu": 1.11, "upper W": 0.755}, "percent_of_channels_reflected": {"lower Cu": 78.0, "upper W": 67.5}, "percent_that_must_reflect_for_want_of_a_channel_at_the_same_wavevector_of_this_cell": {"lower Cu": 44.0, "upper W": 17.0}, "change_in_the_resistance_on_every_other_k_point_percent": -0.7}}, "range_across_methods_as_percent_of_their_mean": 49.9, "what_it_adds_to_a_via_of_10_by_10_nm_in_r²SCAN_ohm": 30.2, "specific_resistance_if_the_join_scattered_every_electron_at_random_from_r²SCAN's_leads_fOhm_m2": 1.07}, "adhesion": {"lower Cu | upper W": {"work_of_adhesion_J_m2": {"r²SCAN": 3.84, "PBEsol": 4.06, "RPBE": 3.1}, "work_functions_of_the_parted_faces_in_r²SCAN_eV": {"lower half": 4.84, "upper half": 4.84}}}, "the_last_work_in_two_codes_by_r²SCAN_on_the_relaxation's_k_points_J_m2": {"VASP": 3.82, "our DFT code": 3.81}, "bonds_and_charges_in_r²SCAN": {"lower Cu | upper W": {"spacing_of_the_two_first_layers_A": 2.24, "their_ranges_of_heights_A": [0.09, 0.02], "pairs_of_the_two_materials": {"Cu-W": {"shortest_A": 2.61, "within_3.32_A": {"per_nm2": 50.2, "mean_A": 2.78}}}, "atoms_at_the_interface": {"lower Cu": {"Cu": {"atoms": 9, "mean_bader_charge_e": -0.11}}, "upper W": {"W": {"atoms": 7, "mean_bader_charge_e": 0.13}}}}, "the leads' deeper relaxed planes": {"lower Cu": {"Cu": {"atoms": 18, "mean_bader_charge_e": 0.0}}, "upper W": {"W": {"atoms": 14, "mean_bader_charge_e": 0.01}}}, "net_bader_charge_e_per_nm2": {"lower Cu": -2.1, "upper W": 2.1}}, "structure": {"about": "The relaxed slab. Its first 18 atoms and its next 14 are perfect crystal, which the lower and the upper lead continue.", "cell_A": [[4.4304, 0.0, 0.0], [-2.2152, 11.2346, 0.0], [0.0, 0.0, 33.0]], "atoms_A": [["Cu", 1.363, 4.993, 8.565], ["Cu", 1.363, 7.49, 8.565], ["Cu", 1.363, 9.986, 8.565], ["Cu", 3.578, 1.248, 8.565], ["Cu", 3.578, 3.745, 8.565], ["Cu", -0.852, 6.241, 8.565], ["Cu", -0.852, 8.738, 8.565], ["Cu", 1.363, 0.0, 8.565], ["Cu", 1.363, 2.497, 8.565], ["Cu", 0.596, 6.241, 6.5], ["Cu", 0.596, 8.738, 6.5], ["Cu", 2.812, 0.0, 6.5], ["Cu", 2.812, 2.497, 6.5], ["Cu", 2.812, 4.993, 6.5], ["Cu", 2.812, 7.49, 6.5], ["Cu", -1.619, 9.986, 6.5], ["Cu", 0.596, 1.248, 6.5], ["Cu", 0.596, 3.745, 6.5], ["W", 2.507, 3.58, 23.715], ["W", 0.292, 5.185, 23.715], ["W", 2.507, 6.789, 23.715], ["W", 0.292, 8.394, 23.715], ["W", -1.923, 9.999, 23.715], ["W", 2.507, 0.37, 23.715], ["W", 0.292, 1.975, 23.715], ["W", 2.507, 1.975, 25.956], ["W", 0.292, 3.58, 25.956], ["W", 2.507, 5.185, 25.956], ["W", 0.292, 6.789, 25.956], ["W", 2.507, 8.394, 25.956], ["W", 0.292, 9.999, 25.956], ["W", 0.292, 0.37, 25.956], ["Cu", 3.675, 1.278, 14.729], ["Cu", 3.368, 3.762, 14.818], ["Cu", -0.945, 6.267, 14.757], ["Cu", -0.611, 8.743, 14.773], ["Cu", 1.607, 0.034, 14.776], ["Cu", 1.282, 2.516, 14.754], ["Cu", 1.147, 5.021, 14.821], ["Cu", 1.451, 7.502, 14.727], ["Cu", 1.666, 10.005, 14.812], ["Cu", 2.846, 2.496, 12.693], ["Cu", 2.804, 5.008, 12.709], ["Cu", 2.9, 7.526, 12.672], ["Cu", -1.471, 9.999, 12.691], ["Cu", 0.689, 1.239, 12.676], ["Cu", 0.59, 3.755, 12.709], ["Cu", 0.626, 6.267, 12.692], ["Cu", 0.728, 8.768, 12.675], ["Cu", 2.946, -0.004, 12.68], ["Cu", 2.106, 3.754, 10.636], ["Cu", 2.114, 6.253, 10.629], ["Cu", 2.136, 8.753, 10.612], ["Cu", 4.354, 0.004, 10.614], ["Cu", -0.098, 2.503, 10.629], ["Cu", -0.111, 5.003, 10.635], ["Cu", -0.088, 7.504, 10.617], ["Cu", -0.077, 9.996, 10.614], ["Cu", 2.131, 1.252, 10.618], ["W", 2.488, 8.394, 17.006], ["W", 0.26, 9.999, 17.017], ["W", 0.272, 0.369, 17.008], ["W", 2.515, 1.971, 17.006], ["W", 0.322, 3.576, 17.024], ["W", 2.538, 5.185, 17.024], ["W", 0.301, 6.791, 17.005], ["W", 2.511, 6.79, 19.232], ["W", 0.285, 8.394, 19.232], ["W", -1.935, 9.999, 19.234], ["W", 2.5, 0.369, 19.233], ["W", 0.295, 1.973, 19.233], ["W", 2.519, 3.578, 19.237], ["W", 0.304, 5.185, 19.237], ["W", 2.511, 5.184, 21.472], ["W", 0.293, 6.79, 21.472], ["W", 2.505, 8.394, 21.471], ["W", 0.289, 9.999, 21.471], ["W", 0.29, 0.37, 21.471], ["W", 2.508, 1.974, 21.472], ["W", 0.296, 3.579, 21.473]]}, "run_times": ["r²SCAN relaxation of a bulk crystal, in our DFT code, 2 runs (1 atoms): 5 s each on 8 vCPUs (AMD EPYC).", "r²SCAN relaxation of the bulk crystals on their common plane lattice, in our DFT code (1 atoms): 28 s on 8 vCPUs (AMD EPYC).", "search for the stack's forms with the learned potentials PET-MAD-XS and PET-MAD, 2 runs (80 atoms): 301 to 338 s each on 16 vCPUs (AMD EPYC).", "r²SCAN relaxation of the stack, in our DFT code, 2 runs (80 atoms): 20 s each on one H200.", "r²SCAN relaxation of the stack, in our DFT code, 2 runs (78 to 79 atoms): 220 to 228 s each on 16 vCPUs (AMD EPYC).", "r²SCAN single point of a strained bulk crystal, in our DFT code (1 atoms): 38 s on 8 vCPUs (AMD EPYC).", "r²SCAN single point, in our DFT code, 2 runs (45 to 80 atoms): 23 to 49 s each on one H200.", "r²SCAN relaxation of one of the parted halves, in our DFT code (45 atoms): 9 s on one H200.", "PBEsol relaxation of a bulk crystal, in our DFT code, 2 runs (1 atoms): 4 to 5 s each on 8 vCPUs (AMD EPYC).", "PBEsol single point, in our DFT code (45 atoms): 168 s on 16 vCPUs (AMD EPYC).", "RPBE relaxation of a bulk crystal, in our DFT code, 2 runs (1 atoms): 5 s each on 8 vCPUs (AMD EPYC).", "RPBE single point, in our DFT code (45 atoms): 224 s on 16 vCPUs (AMD EPYC).", "r²SCAN relaxation of one of the parted halves, in our DFT code (35 atoms): 75 s on 8 vCPUs (AMD EPYC).", "r²SCAN single point, in our DFT code (35 atoms): 673 s on 8 vCPUs (AMD EPYC).", "PBEsol single point, in our DFT code (35 atoms): 503 s on 8 vCPUs (AMD EPYC).", "RPBE single point, in our DFT code (35 atoms): 360 s on 8 vCPUs (AMD EPYC).", "PBEsol single point, in our DFT code (80 atoms): 25 s on one H200.", "RPBE single point, in our DFT code (80 atoms): 29 s on one H200.", "r²SCAN transmission in our DFT code (160 atoms): 89 s on one H200.", "PBEsol transmission in our DFT code (160 atoms): 70 s on one H200.", "LAK transmission in our DFT code (160 atoms): 99 s on one H200.", "PBEsol+SOC transmission in our DFT code (160 atoms): 291 s on one H200."]}